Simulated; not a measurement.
{"formula": "BaSi6ON8", "space_group": "Imm2", "property": "Seebeck coefficient against doping and temperature", "of": {"carriers": "holes"}, "method": {"name": "Boltzmann equation at a constant relaxation time, on r²SCAN's bands with spin–orbit coupling", "program": "The DFT code and BoltzTraP2 26.3.1"}, "notes": ["BoltzTraP2 interpolated the bands from 186 k-points that symmetry leaves distinct, and misses further points near the edges by about 1 meV.", "Each mass is that of one parabolic band with as many holes and the same conductivity or Seebeck coefficient.", "The values without an axis are for grains of all orientations side by side.", "While one sign of carrier conducts, the coefficient depends on how the relaxation time changes with energy, and not on its length. The second set of values has scattering in proportion to the density of states, which in doped crystals missed measurements by more, nearly always falling short, and sometimes had the wrong sign.", "Doping only moves the Fermi level in the static crystal's bands, which is crude at 10²¹ per cm³. Phonon drag and polarons are left out, and whether the crystal can be so doped or so heated isn't calculated.", "The remaining notes are on the crystal's structure and ground state.", "The gap in r²SCAN is typically 20 to 30% too narrow, by our tests."], "caution": "Some of these results are doubtful; see the notes after them.", "values": {"net_doping_per_cm3": [1e+18, 1e+19, 1e+20, 1e+21], "seebeck_coefficient_microvolt_per_K": {"300 K": [665, 468, 283, 152], "600 K": [785, 587, 390, 201], "900 K": [821, 623, 424, 227]}, "seebeck_coefficient_with_scattering_by_density_of_states_microvolt_per_K": {"300 K": [554, 357, 170, 54], "600 K": [698, 500, 306, 148], "900 K": [773, 575, 378, 196]}, "seebeck_coefficient_by_axis_microvolt_per_K": {"a": {"300 K": [679, 483, 301, 180], "600 K": [805, 606, 409, 217], "900 K": [835, 637, 438, 239]}, "b": {"300 K": [656, 459, 271, 132], "600 K": [768, 570, 373, 185], "900 K": [805, 607, 409, 212]}, "c": {"300 K": [666, 470, 284, 150], "600 K": [789, 590, 394, 205], "900 K": [828, 630, 432, 236]}}, "conductivity_over_relaxation_time_1e18_per_ohm_m_s": {"300 K": [0.011, 0.11, 1.1, 8.8], "600 K": [0.0083, 0.083, 0.82, 7.6], "900 K": [0.0069, 0.069, 0.69, 6.6]}, "conductivity_over_relaxation_time_by_axis_1e18_per_ohm_m_s": {"a": {"300 K": [0.012, 0.12, 1.1, 11], "600 K": [0.01, 0.1, 1.0, 10], "900 K": [0.0095, 0.095, 0.95, 9.2]}, "b": {"300 K": [0.018, 0.18, 1.7, 13], "600 K": [0.012, 0.12, 1.2, 11], "900 K": [0.0093, 0.093, 0.92, 8.5]}, "c": {"300 K": [0.0031, 0.031, 0.3, 2.5], "600 K": [0.0023, 0.023, 0.23, 2.2], "900 K": [0.002, 0.02, 0.2, 1.9]}}, "fermi_level_below_the_valence_band_top_eV": {"300 K": [-0.13, -0.07, 0.0, 0.08], "600 K": [-0.33, -0.21, -0.09, 0.04], "900 K": [-0.56, -0.38, -0.2, -0.01]}, "conductivity_mass_in_electron_masses": {"300 K": [2.6, 2.6, 2.7, 3.2], "600 K": [3.4, 3.4, 3.4, 3.7], "900 K": [4.1, 4.1, 4.1, 4.3]}, "seebeck_mass_in_electron_masses": {"300 K": [3.8, 3.8, 4.1, 6.2], "600 K": [4.8, 4.8, 4.8, 4.9], "900 K": [4.2, 4.2, 4.2, 4.0]}, "highest_power_factor_over_relaxation_time_1e10_W_per_m_K2_s": {"300 K": 21, "600 K": 31, "900 K": 34}, "doping_at_that_power_factor_per_cm3": {"300 K": 1e+21, "600 K": 1e+21, "900 K": 1e+21}, "seebeck_coefficient_at_that_power_factor_microvolt_per_K": {"300 K": 152, "600 K": 201, "900 K": 227}, "gap_of_these_bands_eV": 4.8}, "structure": {"cell": {"a": 8.12, "b": 9.717, "c": 4.841}, "sites": [["Ba", "2a", 0, 0, 0], ["Si", "4d", 0, 0.339, 0.4615], ["Si", "8e", 0.1959, 0.3406, 0.9653], ["O", "2b", 0, 0.5, 0.379], ["N", "4c", 0.2282, 0, 0.4356], ["N", "4d", 0, 0.3121, 0.8111], ["N", "8e", 0.1747, 0.2776, 0.3037]], "relaxed_in": "r²SCAN", "starting_structure": "a calculated one from the Materials Project"}, "ground_state": {"method": "r²SCAN", "program": "dft", "energy_above_hull_meV_per_atom": 0, "magnetic_order": "none"}, "notes_on_the_results": {"notes": ["The bands have a gap of 4.80 eV, against a gap of 4.79 eV without spin–orbit coupling.", "Within 0.3 eV of their top, the valence bands have maxima at the zone-boundary point k = (0, 1, 0) (one valley) and at a point near k = (0.37, 0.64, 0.35) (8 valleys, 0.29 eV lower). Here k is in the reciprocal axes of the conventional cell. Valleys with a barrier of under 15 meV between them count as one.", "The highest power factor is sought among the dopings of 10¹⁷ to 10²¹ per cm³ that give the coefficient the carriers' own sign, and leave the Fermi level within 0.5 eV of the gap. At 300, 600 and 900 K it is still rising at one of those limits."], "on_the_method": {"known_error": "In our only tests with gaps over 1 eV in r²SCAN, on three oxides and TiCoSb, whose gaps reach 2.2 eV, it fell short of all 14 measured coefficients, typically by a third."}}, "run_times": {"this_property": ["r²SCAN+SOC single point with band energies, 2 runs (16 atoms, 45 k-points): 23 s (bands at 51 k-points) and 62 s (bands at 175 k-points) on 16 vCPUs (AMD EPYC).", "BoltzTraP2, band interpolation and Boltzmann transport (16 atoms, 18 bands, 186 irreducible k-points): 5 s on 4 vCPUs (AMD EPYC).", "BoltzTraP2, band interpolation and search for valleys (16 atoms, 18 bands, 186 irreducible k-points): 2 s on 4 vCPUs (AMD EPYC).", "Together these used 23 vCPU-minutes."]}}